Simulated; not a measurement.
{"material": "amorphous Mg₀.₈Ba₀.₂O₁ on monolayer WS₂", "family": "amorphous insulators on monolayer channels", "design": {"channel": "WS2", "host": "Mg", "guest": "Ba", "share": 0.2, "nitrogen": 0}, "what": "one periodic stack of amorphous Mg₀.₈Ba₀.₂O₁ and monolayer WS₂, with two interfaces", "formula": "Ba13Mg52W12H8O69S24", "method": "A stack is periodic, with one perfect trigonal prismatic sheet of 12 formula units between the two faces of a film of the insulator. The film was melted and quenched alone by the learned potential PET-MAD, with every mass set to 25 u, and four hydrogens on each face, which extra anions balance (two H₂O in an oxide). Restraints kept it within 21 Å, the anions apart, and each hydrogen on an anion near its face. That potential, with D3's dispersion, laid the sheet on the film and set the stack's height. Then r²SCAN+rVV10 relaxed its atoms for up to about eight steps at Γ, and r²SCAN at one other k-point lined up the sheet and the film's middle by the potentials at their atoms. The insulator's edges are medians over 6 cells of the glass alone, which PET-MAD quenched and r²SCAN relaxed. They are from PBE0 with 1/ε∞ of exact exchange, in one snapshot of PET-MAD's zero-point and 300 K vibrations. The sheet is cut from the 2H crystal, as r²SCAN+rVV10 relaxes that. Its edges are the free sheet's in HSE06, each moved as spin–orbit coupling moves r²SCAN's. The code is our DFT code, but for the crystal, the spin–orbit shifts and the glass's ε∞, which are VASP's.", "check_against_measurements": {"summary": "This method failed its check, against 20 barriers for holes by photoemission on MoS₂ and WS₂ of one or more layers. A change of insulator was 1.31 eV off (root mean square), where 0.5 was allowed and predicting no change gives 1.28. The values were 1.0 eV off, and the worst, one each of TiO₂ and ZnO, 2.5 eV. Three changes of channel on silica were 0.95 eV off, against 0.57. Six conduction edges by internal photoemission were from 0.4 eV too low to 1.4 eV too high. These figures are from before hydrogen was tethered to the anions in the melt. The channel's gap, which the barrier for electrons subtracts, is unchecked, as are the density, the permittivity and the bonds.", "properties": {}}, "caveats": ["The barriers rest on the dipoles of the film's faces, which the potential and the assumed amount of hydrogen set, and the standard errors leave that out. The potential feels no long-range field, and nothing keeps a film unpolarised. So a stack's barriers are for the film's middle, between faces whose own can differ by 2 eV. An insulator that is grown on a sheet may meet it quite differently, and its screening of the sheet's gap isn't included.", "A stack has a gap if r²SCAN gives it over 0.3 eV at its one k-point. The others are averaged in, and the mean is unsound if they are the majority.", "By our own rule, a cell is partly crystallised if its cations' strongest Bragg peak is over half a perfect crystal's. Glassy ones have 0.15 to 0.4 of it, and some lie between.", "The hybrid's gaps of these glasses can miss those of real films by about 2 eV either way. Silica's is 9.9 eV against a measured 8.9 (Afanas'ev and Stesmans, 2000).", "The quick quench leaves defects in some films, such as molecules of water, or silicon with under four anions."], "this_stack": {"electron_barrier_ev": 2.921, "hole_barrier_ev": 0.382, "r2scan_gap_at_one_k_point_ev": 0.853}, "mean_of_all_stacks": {"electron_barrier_ev": 3.209, "hole_barrier_ev": 0.093, "percent_with_a_gap": 75.0}, "partly_crystallised": false, "strongest_bragg_peak_of_the_cations": 0.154, "closest_pair_across_without_hydrogen": {"atoms": "S–Mg", "angstrom": 2.48}, "hydrogens_on_no_anion": 0, "oxygens_with_two_or_more_hydrogens": 0, "quench_ps": 15.6, "structure_from_learned_potential": {"lattice_angstrom": [[10.97, 0.0, 0.0], [-5.485, 9.5, 0.0], [0.0, 0.0, 26.153]], "sites_fractional": [["W", 0.1547, 0.6355, 0.0623], ["S", 0.8213, 0.298, 0.0033], ["S", 0.8202, 0.3018, 0.122], ["W", 0.3193, 0.9669, 0.0616], ["S", 0.9894, 0.634, 0.0011], ["S", 0.9866, 0.6347, 0.121], ["W", 0.1531, 0.1342, 0.0625], ["S", 0.819, 0.8018, 0.0016], ["S", 0.8207, 0.7999, 0.1204], ["W", 0.3192, 0.4653, 0.0644], ["S", 0.9872, 0.1345, 0.0027], ["S", 0.9862, 0.1325, 0.1227], ["W", 0.4866, 0.8037, 0.0628], ["S", 0.1549, 0.4658, 0.004], ["S", 0.1529, 0.4688, 0.1229], ["W", 0.4867, 0.301, 0.062], ["S", 0.1538, 0.969, 0.0017], ["S", 0.1522, 0.9661, 0.1209], ["W", 0.6552, 0.6336, 0.0616], ["S", 0.3194, 0.3017, 0.003], ["S", 0.321, 0.2997, 0.123], ["W", 0.8197, 0.9677, 0.0622], ["S", 0.4848, 0.633, 0.0055], ["S", 0.4887, 0.637, 0.1215], ["W", 0.6538, 0.1329, 0.0625], ["S", 0.3209, 0.8012, 0.0021], ["S", 0.3195, 0.8021, 0.1223], ["W", 0.822, 0.4677, 0.061], ["S", 0.4875, 0.1346, 0.0023], ["S", 0.486, 0.1334, 0.1212], ["W", 0.9869, 0.8005, 0.0608], ["S", 0.6526, 0.4658, 0.0016], ["S", 0.6565, 0.4674, 0.1205], ["W", 0.9871, 0.299, 0.0633], ["S", 0.6527, 0.9669, 0.0024], ["S", 0.6538, 0.9676, 0.1227], ["O", 0.7899, 0.7742, 0.3332], ["Ba", 0.3738, 0.5145, 0.4672], ["O", 0.9197, 0.0396, 0.4452], ["O", 0.7129, 0.2411, 0.6695], ["O", 0.2795, 0.0986, 0.831], ["Mg", 0.2624, 0.0141, 0.762], ["O", 0.897, 0.8667, 0.6492], ["O", 0.99, 0.618, 0.6957], ["Mg", 0.3278, 0.3013, 0.8264], ["O", 0.9074, 0.0203, 0.5507], ["Mg", 0.4613, 0.1064, 0.833], ["O", 0.3668, 0.9364, 0.3003], ["Mg", 0.8621, 0.8665, 0.4954], ["Mg", 0.8701, 0.4108, 0.7045], ["O", 0.4696, 0.1491, 0.7481], ["Mg", 0.444, 0.2514, 0.5284], ["Mg", 0.6799, 0.2921, 0.4031], ["Mg", 0.3651, 0.5431, 0.9209], ["O", 0.0253, 0.7264, 0.8446], ["O", 0.2375, 0.1504, 0.5173], ["O", 0.3158, 0.9549, 0.442], ["O", 0.8299, 0.4412, 0.8983], ["O", 0.8292, 0.4996, 0.3967], ["O", 0.0775, 0.3317, 0.3138], ["Mg", 0.7065, 0.8017, 0.8837], ["O", 0.5531, 0.9571, 0.4939], ["O", 0.0113, 0.3508, 0.7146], ["O", 0.4726, 0.9365, 0.8305], ["Mg", 0.4455, 0.8826, 0.4308], ["O", 0.3509, 0.6397, 0.7979], ["Mg", 0.1244, 0.1818, 0.3357], ["Mg", 0.3926, 0.8178, 0.7649], ["Ba", 0.1012, 0.772, 0.3979], ["Mg", 0.6174, 0.447, 0.8912], ["O", 0.1658, 0.1459, 0.6225], ["Mg", 0.0207, 0.632, 0.7728], ["O", 0.8917, 0.0638, 0.3388], ["O", 0.7796, 0.4609, 0.7624], ["Mg", 0.6701, 0.142, 0.6035], ["O", 0.0839, 0.596, 0.558], ["Mg", 0.2788, 0.0543, 0.3107], ["O", 0.5585, 0.279, 0.4675], ["O", 0.7607, 0.2323, 0.3498], ["Mg", 0.9656, 0.8338, 0.2904], ["O", 0.44, 0.3977, 0.5687], ["O", 0.4022, 0.6678, 0.5553], ["O", 0.6933, 0.7977, 0.8066], ["Mg", 0.2278, 0.2959, 0.5687], ["Mg", 0.5222, 0.5948, 0.5845], ["Mg", 0.6375, 0.1618, 0.5021], ["Mg", 0.3733, 0.1468, 0.4252], ["Mg", 0.7775, 0.0826, 0.3969], ["Mg", 0.0881, 0.9802, 0.6684], ["Ba", 0.0175, 0.0127, 0.8256], ["Ba", 0.7956, 0.5478, 0.4883], ["Mg", 0.5613, 0.06, 0.3321], ["Mg", 0.8848, 0.1494, 0.5019], ["O", 0.8119, 0.8256, 0.2422], ["Mg", 0.6522, 0.6417, 0.2775], ["O", 0.0068, 0.8277, 0.5299], ["O", 0.006, 0.4684, 0.8168], ["O", 0.5157, 0.1477, 0.5676], ["Mg", 0.0808, 0.0113, 0.5631], ["O", 0.1434, 0.9309, 0.2473], ["Ba", 0.2842, 0.4833, 0.2521], ["Ba", 0.5547, 0.2882, 0.2457], ["O", 0.7971, 0.0062, 0.8762], ["O", 0.431, 0.4409, 0.8801], ["Mg", 0.9065, 0.9197, 0.3843], ["Ba", 0.2839, 0.4676, 0.7074], ["Mg", 0.5089, 0.6096, 0.8217], ["O", 0.2923, 0.707, 0.2296], ["Mg", 0.8421, 0.4895, 0.3166], ["Mg", 0.4691, 0.8522, 0.2598], ["O", 0.1427, 0.2953, 0.8144], ["O", 0.0958, 0.3161, 0.4966], ["O", 0.1502, 0.3974, 0.6051], ["Mg", 0.3805, 0.762, 0.8669], ["O", 0.5725, 0.9224, 0.7292], ["O", 0.1033, 0.0268, 0.7382], ["Mg", 0.7211, 0.6132, 0.3781], ["Mg", 0.4906, 0.7107, 0.3658], ["O", 0.5266, 0.7223, 0.2922], ["Ba", 0.2805, 0.876, 0.5367], ["Mg", 0.4459, 0.3581, 0.3532], ["O", 0.6443, 0.9479, 0.6091], ["Mg", 0.0239, 0.3979, 0.5499], ["Mg", 0.1257, 0.1694, 0.4614], ["Mg", 0.9737, 0.2869, 0.7827], ["Mg", 0.6659, 0.9678, 0.8083], ["O", 0.8391, 0.3682, 0.2571], ["Mg", 0.5761, 0.3523, 0.7719], ["O", 0.2614, 0.2479, 0.4055], ["O", 0.7682, 0.1758, 0.7905], ["Ba", 0.9444, 0.1685, 0.6473], ["O", 0.7494, 0.6503, 0.888], ["O", 0.3132, 0.248, 0.2958], ["Mg", 0.0303, 0.5711, 0.8844], ["O", 0.3167, 0.6995, 0.6656], ["O", 0.5121, 0.7164, 0.8931], ["O", 0.5385, 0.5076, 0.2219], ["Mg", 0.7885, 0.3549, 0.8252], ["Mg", 0.8606, 0.2069, 0.2941], ["O", 0.842, 0.7496, 0.4344], ["Mg", 0.6328, 0.1227, 0.7304], ["O", 0.6851, 0.7364, 0.541], ["Ba", 0.0325, 0.4033, 0.3972], ["O", 0.0119, 0.6778, 0.3043], ["O", 0.4681, 0.4465, 0.7724], ["O", 0.6592, 0.0285, 0.27], ["Ba", 0.7478, 0.7022, 0.7249], ["O", 0.7905, 0.2189, 0.4504], ["O", 0.59, 0.9248, 0.3783], ["O", 0.5187, 0.5492, 0.3883], ["O", 0.6553, 0.4793, 0.3127], ["O", 0.5908, 0.3009, 0.8435], ["O", 0.3278, 0.6769, 0.4123], ["Mg", 0.5254, 0.8154, 0.6635], ["O", 0.1994, 0.9057, 0.6369], ["O", 0.4875, 0.1921, 0.3622], ["Mg", 0.7743, 0.8691, 0.5992], ["Mg", 0.5721, 0.8426, 0.5418], ["O", 0.2168, 0.5889, 0.8957], ["O", 0.8244, 0.2471, 0.5554], ["Mg", 0.241, 0.6008, 0.5992], ["Ba", 0.4174, 0.1929, 0.6483], ["O", 0.5781, 0.6671, 0.6537], ["O", 0.0933, 0.9734, 0.3482], ["Mg", 0.1893, 0.4869, 0.8311], ["O", 0.2156, 0.8155, 0.7569], ["Mg", 0.188, 0.764, 0.6843], ["Mg", 0.1904, 0.7787, 0.2651], ["Ba", 0.9286, 0.6649, 0.6069], ["Mg", 0.7295, 0.9069, 0.2998], ["H", 0.1466, 0.9649, 0.2132], ["H", 0.8201, 0.8461, 0.2064], ["H", 0.9007, 0.4234, 0.2299], ["H", 0.5548, 0.5544, 0.1896], ["H", 0.812, 0.3773, 0.9263], ["H", 0.1171, 0.8097, 0.8428], ["H", 0.8, 0.0663, 0.9033], ["H", 0.8418, 0.6713, 0.8768]]}, "structure_after_r2scan": {"lattice_angstrom": [[10.97, 0.0, 0.0], [-5.485, 9.5, 0.0], [0.0, 0.0, 26.153]], "sites_fractional": [["W", 0.0933, 0.5981, 0.0653], ["S", 0.7581, 0.2593, 0.0053], ["S", 0.7565, 0.2627, 0.1253], ["W", 0.2569, 0.9272, 0.064], ["S", 0.9274, 0.5975, 0.0044], ["S", 0.9239, 0.5964, 0.1245], ["W", 0.0907, 0.0958, 0.0647], ["S", 0.7563, 0.7639, 0.0045], ["S", 0.7573, 0.761, 0.1238], ["W", 0.255, 0.4265, 0.0666], ["S", 0.9233, 0.096, 0.0053], ["S", 0.9241, 0.0943, 0.1256], ["W", 0.4223, 0.7647, 0.0652], ["S", 0.09, 0.4281, 0.0061], ["S", 0.0898, 0.43, 0.1265], ["W", 0.4242, 0.262, 0.0638], ["S", 0.0907, 0.9297, 0.0039], ["S", 0.09, 0.9278, 0.1238], ["W", 0.5916, 0.5949, 0.0643], ["S", 0.2568, 0.2635, 0.0047], ["S", 0.2584, 0.2601, 0.1254], ["W", 0.756, 0.9287, 0.0651], ["S", 0.4204, 0.5936, 0.008], ["S", 0.4241, 0.5977, 0.1247], ["W", 0.5905, 0.0946, 0.0652], ["S", 0.2576, 0.7623, 0.0038], ["S", 0.2577, 0.7642, 0.1259], ["W", 0.7592, 0.4287, 0.0637], ["S", 0.4248, 0.0946, 0.0043], ["S", 0.4229, 0.095, 0.1245], ["W", 0.9239, 0.7626, 0.0639], ["S", 0.5922, 0.4287, 0.0033], ["S", 0.5926, 0.427, 0.1229], ["W", 0.9239, 0.2617, 0.0661], ["S", 0.5898, 0.9285, 0.0047], ["S", 0.5898, 0.9288, 0.126], ["O", 0.8013, 0.7953, 0.332], ["Ba", 0.3805, 0.5322, 0.4675], ["O", 0.9348, 0.0603, 0.444], ["O", 0.7255, 0.2434, 0.6694], ["O", 0.3004, 0.0934, 0.8294], ["Mg", 0.27, 0.9953, 0.7614], ["O", 0.9388, 0.8965, 0.6395], ["O", 0.0039, 0.6219, 0.6933], ["Mg", 0.3468, 0.2929, 0.8207], ["O", 0.919, 0.038, 0.5496], ["Mg", 0.4827, 0.1002, 0.8285], ["O", 0.38, 0.9568, 0.2977], ["Mg", 0.8836, 0.8888, 0.4943], ["Mg", 0.8863, 0.413, 0.7022], ["O", 0.4851, 0.1365, 0.7483], ["Mg", 0.4559, 0.2662, 0.5287], ["Mg", 0.6914, 0.3118, 0.4017], ["Mg", 0.3922, 0.5409, 0.9153], ["O", 0.0462, 0.7189, 0.8467], ["O", 0.2457, 0.1704, 0.5227], ["O", 0.3279, 0.9735, 0.4415], ["O", 0.8482, 0.4342, 0.8982], ["O", 0.8417, 0.5189, 0.3956], ["O", 0.0913, 0.3545, 0.3139], ["Mg", 0.7088, 0.7853, 0.8826], ["O", 0.5633, 0.971, 0.4932], ["O", 0.0258, 0.3502, 0.7132], ["O", 0.4931, 0.9285, 0.8298], ["Mg", 0.4563, 0.8996, 0.4301], ["O", 0.3738, 0.6329, 0.799], ["Mg", 0.1345, 0.2015, 0.3361], ["Mg", 0.4113, 0.8075, 0.764], ["Ba", 0.113, 0.7896, 0.3972], ["Mg", 0.6443, 0.4501, 0.8855], ["O", 0.1898, 0.1687, 0.6313], ["Mg", 0.0302, 0.6222, 0.7721], ["O", 0.9036, 0.0844, 0.3377], ["O", 0.8035, 0.4628, 0.7629], ["Mg", 0.6826, 0.1525, 0.601], ["O", 0.109, 0.618, 0.5594], ["Mg", 0.2944, 0.078, 0.3117], ["O", 0.567, 0.2961, 0.4661], ["O", 0.7689, 0.2506, 0.3478], ["Mg", 0.9793, 0.8575, 0.2899], ["O", 0.4647, 0.4116, 0.5733], ["O", 0.4241, 0.6788, 0.5557], ["O", 0.6964, 0.7751, 0.8068], ["Mg", 0.2562, 0.311, 0.5758], ["Mg", 0.5483, 0.6102, 0.5829], ["Mg", 0.6455, 0.1763, 0.4999], ["Mg", 0.3865, 0.1647, 0.4238], ["Mg", 0.7889, 0.1014, 0.3959], ["Mg", 0.1138, 0.9959, 0.6731], ["Ba", 0.042, 0.999, 0.8366], ["Ba", 0.7998, 0.5686, 0.4873], ["Mg", 0.5731, 0.0784, 0.3307], ["Mg", 0.8964, 0.1686, 0.5001], ["O", 0.8257, 0.8485, 0.2411], ["Mg", 0.6649, 0.6624, 0.2772], ["O", 0.0259, 0.8468, 0.5311], ["O", 0.0237, 0.4582, 0.8159], ["O", 0.5297, 0.1615, 0.5656], ["Mg", 0.0839, 0.0228, 0.5694], ["O", 0.1578, 0.9574, 0.2464], ["Ba", 0.2965, 0.5001, 0.2547], ["Ba", 0.571, 0.309, 0.2489], ["O", 0.8102, 0.9922, 0.8735], ["O", 0.4633, 0.4522, 0.8705], ["Mg", 0.9212, 0.9409, 0.3836], ["Ba", 0.2879, 0.4529, 0.7005], ["Mg", 0.5239, 0.5885, 0.8063], ["O", 0.3051, 0.7316, 0.2241], ["Mg", 0.858, 0.5119, 0.316], ["Mg", 0.4821, 0.8724, 0.2581], ["O", 0.1607, 0.2849, 0.8121], ["O", 0.1013, 0.341, 0.4894], ["O", 0.1672, 0.411, 0.6025], ["Mg", 0.4055, 0.7561, 0.8672], ["O", 0.5958, 0.9162, 0.7297], ["O", 0.0828, 0.9718, 0.7455], ["Mg", 0.7355, 0.6346, 0.3773], ["Mg", 0.5015, 0.7291, 0.3651], ["O", 0.5358, 0.7408, 0.2908], ["Ba", 0.2928, 0.8978, 0.5369], ["Mg", 0.4537, 0.3781, 0.3544], ["O", 0.6587, 0.9599, 0.6079], ["Mg", 0.0427, 0.418, 0.5477], ["Mg", 0.14, 0.1909, 0.4636], ["Mg", 0.9897, 0.2754, 0.7804], ["Mg", 0.6841, 0.9587, 0.8056], ["O", 0.857, 0.3923, 0.256], ["Mg", 0.5982, 0.3459, 0.7676], ["O", 0.2766, 0.2667, 0.407], ["O", 0.7842, 0.1687, 0.7893], ["Ba", 0.9503, 0.1779, 0.6405], ["O", 0.776, 0.6529, 0.8957], ["O", 0.3241, 0.2714, 0.2956], ["Mg", 0.0501, 0.5593, 0.8822], ["O", 0.3375, 0.7006, 0.6675], ["O", 0.5321, 0.7332, 0.9112], ["O", 0.5523, 0.5303, 0.2207], ["Mg", 0.808, 0.3477, 0.8232], ["Mg", 0.8758, 0.2301, 0.2935], ["O", 0.8625, 0.7723, 0.4326], ["Mg", 0.6503, 0.1151, 0.7285], ["O", 0.704, 0.7493, 0.537], ["Ba", 0.0424, 0.4252, 0.3994], ["O", 0.0258, 0.7006, 0.3016], ["O", 0.4745, 0.4225, 0.7628], ["O", 0.6713, 0.0481, 0.2676], ["Ba", 0.8019, 0.7365, 0.7217], ["O", 0.7972, 0.2354, 0.449], ["O", 0.6007, 0.9427, 0.3767], ["O", 0.532, 0.5698, 0.3882], ["O", 0.6703, 0.5012, 0.3119], ["O", 0.6106, 0.2974, 0.8406], ["O", 0.3365, 0.6947, 0.4106], ["Mg", 0.5463, 0.8213, 0.6622], ["O", 0.2411, 0.9328, 0.6485], ["O", 0.4956, 0.2099, 0.3595], ["Mg", 0.785, 0.8735, 0.5988], ["Mg", 0.5885, 0.8569, 0.5397], ["O", 0.2357, 0.5747, 0.895], ["O", 0.842, 0.2656, 0.5554], ["Mg", 0.2633, 0.616, 0.5988], ["Ba", 0.4431, 0.2019, 0.6506], ["O", 0.6296, 0.6992, 0.6485], ["O", 0.1071, 0.9947, 0.3476], ["Mg", 0.2078, 0.4772, 0.8285], ["O", 0.2301, 0.7989, 0.7602], ["Mg", 0.2056, 0.7649, 0.6857], ["Mg", 0.2038, 0.8045, 0.2624], ["Ba", 0.9413, 0.6722, 0.6043], ["Mg", 0.7418, 0.9284, 0.2991], ["H", 0.1587, 0.002, 0.2149], ["H", 0.8348, 0.8744, 0.2057], ["H", 0.9286, 0.4558, 0.2327], ["H", 0.5698, 0.5891, 0.1912], ["H", 0.8213, 0.3617, 0.9236], ["H", 0.1405, 0.7913, 0.8374], ["H", 0.8028, 0.0536, 0.8978], ["H", 0.8697, 0.6755, 0.8852]]}, "definitions": "The barrier for holes is the channel's valence edge less the insulator's, and that for electrons is the insulator's conduction edge less the channel's. By our own rule, the glass's valence edge passes over one filled level for every 20 anions, which in oxides usually puts it 0.2 to 0.7 eV under the highest, and with nitrogen can put it further. Its conduction edge passes over up to as many empty levels that are spread over fewer than ten atoms.", "run_times": ["r²SCAN and HSE06 on the channel in our DFT code, 2 runs (3 to 12 atoms): 22 to 28 s each on 16 vCPUs (AMD EPYC, Intel Xeon).", "melt, quench and vibrations of the glass with PET-MAD, 6 runs (120 atoms): 1,067 to 2,972 s each on 4 vCPUs (AMD EPYC, Intel Xeon).", "r²SCAN relaxation of the glass in our DFT code, 6 runs (120 atoms): 136 to 436 s each on 16 vCPUs (AMD EPYC, Intel Xeon).", "levels of the glass in our DFT code, once with HSE06 and twice with dielectric-dependent PBE0, 6 runs (120 atoms): 425 to 1,077 s each on 16 vCPUs (AMD EPYC, Intel Xeon).", "melt and quench of the film with PET-MAD, 16 runs (142 atoms): 2,231 to 6,253 s each on 4 vCPUs (AMD EPYC).", "relaxation of the sheet on the film with PET-MAD and D3, 16 runs (178 atoms): 315 to 728 s each on 4 vCPUs (AMD EPYC).", "r²SCAN+rVV10 relaxation of the stack in our DFT code, 16 runs (178 atoms): 97 to 326 s each on 16 vCPUs (AMD EPYC, Intel Xeon)."]}